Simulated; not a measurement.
{"fragment": "Si2H6", "formula": "Si2H6", "covered_by": "acac*, 4 in the cell, or 2.6 a nm²", "abbreviations": {"acac": "acetylacetonate, C5H7O2"}, "face": "CoSi(100)", "about": "Part of a network of reactions for the thermal atomic layer deposition of CoSi on itself. The slab was cut from the crystal at rev-vdW-DF2's lattice (a = 4.419 Å), and is 7.5 Å thick, with its lowest 50% of atoms held and Co and Si outermost. In rev-vdW-DF2 it had the lowest surface energy, by only 1 to 3%, of 29 endings of 6 low-index faces that aren't polar, each in its smallest cell, at chemical potentials midway between those of the film's equilibria with its two neighbouring solids. In rev-vdW-DF2's tests of this slab with Cl, CO and an adatom, a finer k-mesh than the energies' moved an energy of adsorption by up to 0.008 eV (0.5%), a wider cell (where the site was the same) by 0.005 eV (0.3%), and more held layers by 0.01 eV (0.7%), where the percentages are of those energies' mean size. The clean slab has no moment in rev-vdW-DF2, but r²SCAN+rVV10 has a magnetic state that is 20 meV an atom lower, which isn't used.", "method": "Plane-wave PAW DFT in our DFT code. rev-vdW-DF2 made the structures and vibrations, from starts that learned potentials proposed, and r²SCAN+rVV10, optB88-vdW and RPBE are single points on those structures. optB88-vdW is close kin to rev-vdW-DF2, so their agreement shows little. RPBE has no dispersion, so it binds large fragments too weakly, to the slab and to each other. A star marks what is adsorbed. Energies are electronic, with no zero-point energy unless they say so. PET-MAD ran with D3 dispersion. The slab is Co64Si64, with its lowest 64 atoms held, in a cell of 1.56 nm² by 27.5 Å, with a dipole correction. Its k-mesh is 2×2 shifted for structures and 2×2 shifted for energies, which are extrapolated from a Gaussian smearing of 0.2 eV. Each energy had a search for lower electronic states. rev-vdW-DF2's also tested for a magnet, and the other methods have spin only where it found one. In a bond or a structure the slab's atoms are marked (s) and the layer's (l), and z is from the slab's highest atom under the layer alone. Atoms count as bonded within 1.22 times the sum of their covalent radii plus 0.1 Å, and hollows of different stacking aren't told apart. Wavenumbers are with the slab held still, so by the reduced mass the stretch of a bond to one of its atoms is too low, by up to about half where that atom is much the lighter. The layer is held still too, so the stretch of a heavy atom's bond to one of its light atoms can be several times too low. The layer's copies are spectators, and whatever the equation names is added to them. Every structure has that same count, which stay whole on the slab but are arranged anew, and its energy is taken against the layer alone, as its own search arranged it, which needn't be the lowest way. What is added can squeeze the spectators into the rest of a small cell, which can cost more than on a wide face at this coverage. Only a metal atom that is added, bare or in a complex, may bond to spectators, and not if one of its ligands is their like. Any other bond to one counts as another species, and so as another step. Whether such a layer would form, or last at a process's temperature, isn't tested here.", "the_layer_alone_in_rev-vdW-DF2": {"copies_by_their_bonds": {"C to 1 Co (×3); O to 1 Si (×2)": 1, "C to 1 Co (×2); O to 1 Si (×2)": 1, "C to 1 Co; C to 1 Co and 1 Si; O to 1 Si (×2)": 1, "O to 1 Co; O to 1 Si": 1}}, "known_errors": ["Against 9 binding energies of H, O and small molecules on Ru, Rh and Ir, derived from measurements, the mean absolute error was 0.33 eV (29% of the mean size) in rev-vdW-DF2, 0.49 (43%) in r²SCAN+rVV10, 0.33 (29%) in optB88-vdW and 0.29 (25%) in RPBE. In rev-vdW-DF2, all of them were too strong. RPBE's error is mostly that of NH₃ and two alkanes, which it binds too weakly or not at all. In rev-vdW-DF2, 7 differences between them of over 0.2 eV (0.61 on average) were 25% off, and 100% had the right sign. So rev-vdW-DF2 missed our pass mark (0.2 eV and 25%, with differences under 50% off and 85% right in sign). Trends between faces are barely tested. No measured case had a halogen, a precursor or a large ligand, or was on Mo or a compound.", "That check is of clean faces. Among spectators only two values were checked, water's binding among O on Ru and CO's barrier to burning among O on Rh (with 0.44 of a layer, against the measured 0.5), and the mean absolute error was 0.18 eV (20% of the mean size) in rev-vdW-DF2, 0.33 (37%) in r²SCAN+rVV10, 0.18 (21%) in optB88-vdW and 0.27 (30%) in RPBE. These are too few for a pass.", "A lower arrangement may exist. A fragment that is no step's reactant has seldom had such a start.", "Of 161 random states and tops on covered faces, a search twice as long from another seed found one lower by over 0.1 eV for 29 (18%), by 1.12 eV at most, and only a higher one for 25. It found one for 1 of the 2 that had none.", "In 14 random cases with no spin in the narrower cells, VASP's r²SCAN+rVV10 gave the saddles' heights over their two ends within 0.008 eV of this program's on average (1.0% of their mean size), and 0.04 eV at worst."], "search": "The learned potential PET-MAD relaxed 56 starts, and then 32 changes to the lowest. The starts brought the free molecule down onto the layer or into a hole in it, or took its poses from the clean face, so a lower form may lie behind a barrier. Some were set aside, as it broke up (14 starts); it bonded to a spectator (3 starts); a spectator rose out of contact with the slab (3 starts). Another learned potential relaxed the lowest again. DFT relaxed 5 of the proposed structures.", "reaction": "Si2H6(g) → Si2H6*", "its_energy_eV": {"covered": {"rev-vdW-DF2": -0.6, "r²SCAN+rVV10": -0.7, "optB88-vdW": -0.62, "RPBE": 0.22, "range": "0.92 eV, 172% of their mean size (0.10 eV without RPBE)", "signs": "differ, but only by RPBE's"}, "clean": {"rev-vdW-DF2": -2.26, "r²SCAN+rVV10": -2.67, "optB88-vdW": -2.06, "RPBE": -1.33}}, "rise_from_the_clean_face_eV": {"rev-vdW-DF2": 1.66, "r²SCAN+rVV10": 1.97, "optB88-vdW": 1.44, "RPBE": 1.56, "range": "0.53 eV, 32% of their mean size (0.53 eV without RPBE)", "signs": "agree"}, "entrance": "PET-MAD pressed the molecule through the layer onto the slab and lifted it off in several ways, and DFT relaxed only the highest point of the lowest one or two, with the height of its centre held and springs that keep its bonds from stretching far, which can raise it. A point whose layer then moved by over 0.8 Å is passed over, so the easiest way in may be lower. It lay 6.4 Å from the slab, and at -0.10 eV against the free molecule in rev-vdW-DF2. So no clear barrier over the gas was seen, but the potential may hide one further in. The layer moved by up to 0.6 Å in that relaxation, so a point further in may lie higher.", "in_rev-vdW-DF2": {"bonded": "Si to 1 Co and 1 Si; H to 1 Si; H to 1 Co (×2); Si to 1 Co", "bonded_on_the_clean_face": "Si to 1 Co and 1 Si (×2); H to 1 Co (×2)", "bonds_to_the_slab_Å": {"Si1–Co(s)": [2.25], "Si1–Si(s)": [2.64], "H3–Si(s)": [1.82], "H4–Co(s)": [1.51], "Si5–Co(s)": [2.3], "H7–Co(s)": [1.52]}, "own_bonds_Å": {"Si1–H2": 1.5, "Si1–H3": 1.62, "Si1–H4": 1.86, "Si1–Si5": 2.4, "Si5–H6": 1.51, "Si5–H7": 1.86, "Si5–H8": 1.51}, "bader_charge_e": -0.07, "bader_charges_e": {"Si1": 1.37, "H2": -0.61, "H3": -0.67, "H4": -0.19, "Si5": 1.6, "H6": -0.66, "H7": -0.26, "H8": -0.65}, "work_function_eV": {"the_layer_alone": 3.63, "with_it": 3.71}, "wavenumbers_cm-1": "115 161 201 243 261 373 389 409 467 514 610 624 675 705 765 819 893 1049 1510 1851 1873 2057 2059 2085", "to_the_nearest_spectators_Å": ["H6–H(l) 2.38", "H3–H(l) 2.64", "Si1–O(l) 2.76"], "structure_Å": "Si1 0.00 0.00 1.81; H2 0.34 0.55 3.17; H3 -1.31 0.93 1.58; H4 1.48 0.96 1.22; Si5 -1.16 -2.09 1.97; H6 -0.13 -3.02 2.56; H7 -2.39 -3.29 1.28; H8 -2.13 -1.87 3.11; Si(s) -1.08 1.37 -0.17; Co(s) 1.13 0.32 -0.10; Co(s) -1.92 -2.80 -0.08; H(l) -0.02 -5.38 2.88; H(l) -1.76 3.51 1.86; O(l) 2.33 -1.43 2.21"}, "notes": ["Some of the clean face's values are from a cell of another width."], "doubts": ["Some of these results are doubtful; see the notes after them."], "notes_on_the_results": {"doubts": ["Si2H6*, with the layer, moves an atom of the slab by about 0.89 Å, so it doesn't simply lie on the face as that was cut.", "On PET-MAD 20 of 56 starts of Si2H6* broke up, so it may split where it reaches the slab, as most of those starts put it in a ready hole in the layer. Its state is only the lowest that stayed whole.", "In rev-vdW-DF2 1 of 3 starts of Si2H6* on the clean face didn't stay as they were. The lowest of those became SiH3SiH2* + H*, 0.05 eV above the given state, which may be short-lived.", "On PET-MAD 16 of 40 starts of Si2H6* on the clean face broke up, so it may split as it lands. Its state is only the lowest that stayed whole."]}, "run_times": ["a search for a fragment's layers with the learned potential PET-MAD (268 atoms): 9,609 s on 16 vCPUs (AMD EPYC).", "anneals by molecular dynamics, and relaxations with a learned potential, and not DFT (184 atoms): 136 s on one shared H100.", "relaxations with a learned potential, and not DFT, 2 runs (184 to 192 atoms): 1 to 2 s each on one shared H100.", "rev-vdW-DF2 relaxation of a slab in our DFT code, 10 runs (184 to 192 atoms): 421 to 2,065 s each on 16 vCPUs (AMD EPYC, Intel Xeon).", "rev-vdW-DF2 single point on a slab in our DFT code, with a search for lower electronic states, 7 runs (184 to 192 atoms): 81 to 3,280 s each on 16 vCPUs (AMD EPYC, Intel Xeon).", "a search for a fragment's poses with the learned potential PET-MAD (136 atoms): 817 s on 16 vCPUs (AMD EPYC).", "a search for a fragment's poses among spectators with the learned potential PET-MAD (192 atoms): 5,891 s on 16 vCPUs (Intel Xeon).", "r²SCAN+rVV10 single point on a slab in our DFT code, with a search for lower electronic states, 4 runs (184 to 192 atoms): 330 to 508 s each on 16 vCPUs (AMD EPYC, Intel Xeon).", "optB88-vdW single point on a slab in our DFT code, with a search for lower electronic states, 4 runs (184 to 192 atoms): 86 to 159 s each on 16 vCPUs (AMD EPYC, Intel Xeon).", "RPBE single point on a slab in our DFT code, with a search for lower electronic states, 4 runs (184 to 192 atoms): 61 to 119 s each on 16 vCPUs (AMD EPYC, Intel Xeon).", "rev-vdW-DF2 force constants of an adsorbate by finite differences in our DFT code, 2 runs (192 atoms): 1,371 to 1,381 s each on 16 vCPUs (Intel Xeon).", "rev-vdW-DF2 relaxation with a molecule's height held in our DFT code, with the learned potential PET-MAD choosing the steps, 2 runs (192 atoms): 374 to 739 s each on 16 vCPUs (Intel Xeon)."]}